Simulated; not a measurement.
{"formula": "Sr3Ca7Ag4", "space_group": "C2/m", "property": "Bader charges", "method": {"name": "r²SCAN, with Bader's analysis of the density", "program": "our DFT code", "known_error": "In our tests on over 100 crystals, our DFT code's and VASP's mean charges of an element differed by 0.01 e in the median, and by about 0.3 e at most, in perchlorates, where our DFT code's match a calculation with all the electrons."}, "notes": ["Sites are numbered by element in the order of the structure's list, and are given only where an element's atoms differ by 0.05 e or more.", "A Bader charge is not an oxidation state: in a salt it's usually smaller, and in an alloy it also counts how the atoms share the space.", "Our own script averages the atoms' charges, and gives any maximum of the density on a bond between two like atoms of a non-metal or metalloid to those atoms.", "Electrons between the atoms, as in an electride, count as an atom's unless the density has a maximum there."], "caution": "The crystal's structure or ground state is in some doubt; see the notes after the results.", "values": {"mean_charges_e": {"Sr": 1.21, "Ca": 0.86, "Ag": -2.41}, "charges_of_unlike_sites_e": {"Sr1": 1.27, "Sr2": 1.18, "Ca1": 0.7, "Ca2": 0.61, "Ca3": 1.18, "Ca4": 0.88, "Ag1": -2.57, "Ag2": -2.26}, "mean_basin_volumes_Å3": {"Sr": 26.2, "Ca": 26.2, "Ag": 58.3}}, "structure": {"cell": {"a": 20.526, "b": 4.26, "c": 13.252, "beta": 121.3}, "sites": [["Sr", "2a", 0, 0, 0], ["Sr", "4i", 0.3039, 0, 0.3029], ["Ca", "2c", 0, 0, 0.5], ["Ca", "4i", 0.1624, 0, 0.4055], ["Ca", "4i", 0.3174, 0, 0.9796], ["Ca", "4i", 0.5062, 0, 0.7417], ["Ag", "4i", 0.1314, 0, 0.818], ["Ag", "4i", 0.3585, 0, 0.7796]], "relaxed_in": "r²SCAN", "starting_structure": "a calculated one from the Alexandria database"}, "ground_state": {"method": "r²SCAN", "program": "our DFT code", "energy_above_hull_meV_per_atom": 51, "magnetic_order": "none"}, "notes_on_the_results": {"notes": ["The remaining notes are on the crystal's structure and ground state.", "The crystal's relaxation moved far from the starting structure."]}, "run_times": {"this_property": ["Our DFT code, r²SCAN single point with Bader charges (14 atoms, 192 k-points): 22 s on 16 vCPUs (AMD EPYC)."]}}